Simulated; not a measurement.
{"formula": "CuAuGa2O4", "space_group": "P-6m2", "property": "point defect", "of": {"defect": "interstitial O"}, "method": {"name": "HSE06 supercell at one k-point, with the atoms held where r²SCAN left them after a search in PBEsol, and corrected for its size", "program": "VASP 6.6.1, with our DFT code for the band gap and the permittivities, and pydefect 0.10.1 for the correction"}, "notes": ["Charges from 0 to −2 were calculated, in a supercell of 96 atoms whose images lie 10.3 Å apart. There, at one mean-value k-point, away from Γ, VASP relaxed twelve defect structures with PBEsol, and then, with r²SCAN, the best at each charge that the defect held. A relaxation stops, often at its first step in the second functional, once it is predicted to gain under 4 meV more in the first or 8 meV in the second, and that gain is counted. One that runs out of steps may have up to 50 meV left. The size correction (after Kumagai and Oba) uses a static permittivity of 8.1 to 12.3 by axis.", "Each charge's spin was chosen at a k-point that splits degenerate levels, and in PBEsol unless another came close there, so a higher one may be the true one. Only its likeliest places were calculated, so a lower one may have been missed. Only the nearest neighbours are listed, so longer bonds may be left out.", "The remaining notes are on the crystal's structure and ground state.", "r²SCAN binds monovalent Cu in oxides too weakly against divalent Cu and the metal, by about 0.1 eV for each Cu atom in our test against measurement. So it makes Cu₂O unstable against CuO and Cu, though the real one is stable.", "r²SCAN puts Cu's and Ag's filled d levels too high, so such a compound's gap is typically 0.8 to 1.5 eV too narrow, and can close."], "values": {"host_band_gap_eV": 1.49, "stable_charges": [0], "further_charges_may_be_stable": true, "transition_levels": []}, "structure": {"cell": {"a": 2.986, "c": 11.879}, "sites": [["Cu", "1a", 0, 0, 0], ["Au", "1d", "1/3", "2/3", 0.5], ["Ga", "2i", "2/3", "1/3", 0.2402], ["O", "2g", 0, 0, 0.1556], ["O", "2h", "1/3", "2/3", 0.3236]], "relaxed_in": "r²SCAN", "starting_structure": "a calculated one from the Open Quantum Materials Database"}, "ground_state": {"method": "r²SCAN", "program": "our DFT code", "energy_above_hull_meV_per_atom": 77, "magnetic_order": "none"}, "notes_on_the_results": {"notes": ["VASP then ran HSE06 on two of the defect's structures and on the perfect cell, with the atoms held. Those are the states that were stable in r²SCAN or might become so, and the hybrid hasn't tested any other charge. The valence-band top is the perfect cell's highest level, moved by r²SCAN's step from its k-point to the true top, and the gap of 1.5 eV is HSE06's by our DFT code. These values leave out spin–orbit coupling, which narrows the ground state's gap by 0.09 eV.", "The defect is neutral at every Fermi level, with no level found in the gap. No positive state was found to be stable in the gap. No negative state was found to be stable in the gap (though the crossing (0/−1) lies only 0.02 eV inside the conduction band).", "Counting from the valence-band top, the study from r²SCAN's energies, in the same gap, has no level in the gap.", "At a charge of 0, with two unpaired electrons and 82% of the atoms' spin on one O and three Cu, it has 3 Cu at 1.87 Å.", "No run was made at a positive charge, since the search stops where PBEsol shows no level of the defect's own for more holes, so such a state isn't ruled out."], "on_the_method": {"known_error": "This sort of defect wasn't checked systematically, but donors' levels deeper than 0.1 eV were 0.3 eV from measured ones on average, and anion vacancies' 0.5 eV."}}, "run_times": {"this_property": ["Our DFT code, r²SCAN single point (8 atoms, 128 k-points): 10 s on 4 vCPUs (Intel Xeon).", "Our DFT code, HSE06 single point with band energies (8 atoms, 243 k-points, bands at 2 k-points): 48 s on 16 vCPUs (Intel Xeon).", "Our DFT code, r²SCAN single point with band energies (8 atoms, 300 k-points, bands at 4 k-points): 9 s on 4 vCPUs (Intel Xeon).", "Our DFT code, r²SCAN DFPT Γ-point phonons, permittivity and Born charges with their ground state (8 atoms, 243 k-points, further k-points of its own for the field's response): 52 s on 16 vCPUs (Intel Xeon).", "pydefect, finite-size charge corrections, 8 runs: 2 to 4 s each on 4 vCPUs (Intel Xeon), summing to 24 s.", "Its runs, timed or not, include those on the perfect crystal, and the semilocal search for the defect's structures."]}}